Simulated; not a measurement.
{"material": "amorphous Sb₄₀Ge₂₈Te₃₂", "family": "infrared chalcogenide glasses", "design": {"base": "Ge", "second": "Sb", "second_percent": 40, "third": "Te", "third_percent": 32, "fourth": null, "fourth_percent": 0}, "nominal_atomic_percent": {"Ge": 28.0, "Sb": 40.0, "Te": 32.0}, "method": "One cell of this glass, which learned potentials quenched from the melt and DFT then relaxed. One cell's values scatter about the glass's. The melts were cooled under a load, which was chosen to bring six trial glasses near their measured densities. So fast a quench leaves more disorder than a real glass has, and the composition may really crystallise or unmix. VASP then calculated the cells in r²SCAN+rVV10 at one k-point, without spin. A cell counts as relaxed if no force is over 0.15 eV/Å. A learned potential proposes how the ions follow a strain or a field, and directions in which it slides are pinned. That can leave one cell's modulus a fifth too high. The moduli are Voigt's averages, an upper bound. Neighbours are counted within 0.4 Å of the sum of their covalent radii but not across four-membered rings, and their means are over the atoms. The mean bond length averages each kind of bond's median. The formation energy is from the elements' crystals and molecules, whose runs had their own cutoff and k-meshes, with no correction. The electrons' responses are plain r²SCAN's. The spectrum is of independent electrons on a finer mesh, with the empty bands raised by HSE06's shift. Tauc's line is fitted where α is 100,000 to 400,000 per cm. The index is at 1550 nm, from that spectrum alone. The index leaves out the defects' absorption, below the Tauc gap or under 0.25 eV in r²SCAN. A nearly gapless cell's index can be a fifth from the others'.", "check_against_measurements": {"summary": "Against measurements on chalcogenide films and glasses, this method's mean error, and its root-mean-square error in a change, were: density 3% low and 4% (32 cases, and 1 with no value); Young's modulus 14% low and 20% (32 cases); index 7% high and 11% (18 cases); dielectric constant κ 4% high and 24% (8 cases, and 2 with no value); Tauc gap 22% low and 29% (27 cases). Over amorphous materials of all sorts, they were 1% high and 2% for 50 bond lengths, and 1% high and 13% for 53 coordination numbers. Between like materials the Tauc gap did no better than predicting no change. There were too few cases to judge dielectric constant κ. No formation energy or thermal conductivity was compared.", "properties": {"density": {"bar": "met", "least_change_taken_as_resolved": "10%"}, "Young's modulus": {"bar": "missed, with an error in a change of 20%, against a bar of 13% and 44% for predicting no change", "least_change_taken_as_resolved": "22%"}, "refractive index": {"bar": "missed, with an error in a change of 11%, against a bar of 3.5% and 22% for predicting no change", "least_change_taken_as_resolved": "13%"}, "mean bond length": {"bar": "missed, with an error in a change of 2.7% among films, against a bar of 2% and 22% for predicting no change", "least_change_taken_as_resolved": "4%"}, "mean coordination number": {"bar": "missed, with an error in a change of 13% (15% among films), against a bar of 10% and 69% for predicting no change", "least_change_taken_as_resolved": "17%"}}, "failed": {"Tauc gap, between like materials": "an error in a change of 29%, against a bar of 9% and 24% for predicting no change"}}, "atoms_in_the_cell": {"Ge": 28, "Sb": 40, "Te": 32}, "density_g_per_cm3": 5.913, "youngs_modulus_gpa": 32.522, "mean_coordination": 3.12, "mean_bond_length_angstrom": 2.772, "formation_energy_ev_per_atom": 0.099, "bulk_modulus_gpa": 26.177, "shear_modulus_gpa": 12.577, "failures": [], "structure_from_the_learned_potential": {"cubic_cell_side_angstrom": 14.55, "positions_angstrom": {"Ge": [[10.371, 11.549, 10.515], [8.334, 7.383, 7.22], [6.761, 7.403, 9.102], [2.269, 5.994, 13.443], [6.956, 7.025, 0.039], [2.173, 13.875, 11.558], [10.662, 8.943, 13.396], [4.866, 5.436, 6.329], [2.606, 0.526, 5.536], [0.462, 13.089, 8.019], [11.95, 3.149, 2.292], [8.627, 9.97, 2.063], [0.304, 3.678, 5.176], [13.921, 10.636, 14.519], [6.177, 5.621, 12.587], [8.593, 12.369, 12.049], [6.788, 9.432, 0.491], [2.088, 14.212, 3.302], [10.295, 12.927, 13.777], [5.979, 12.843, 3.481], [0.533, 1.527, 6.324], [9.419, 7.141, 0.171], [0.399, 0.004, 9.968], [0.47, 7.659, 12.526], [12.466, 9.015, 2.568], [5.139, 5.588, 8.766], [5.646, 9.388, 8.147], [3.611, 12.033, 2.773]], "Sb": [[9.534, 14.249, 4.118], [12.427, 4.577, 4.534], [10.662, 8.999, 9.705], [2.731, 6.296, 9.766], [13.283, 4.727, 11.158], [6.458, 2.292, 4.073], [10.849, 10.865, 0.838], [7.358, 2.551, 13.682], [13.191, 1.916, 13.254], [2.494, 4.045, 3.637], [9.857, 4.678, 13.781], [1.176, 9.911, 6.161], [13.351, 8.267, 6.109], [4.096, 13.059, 0.3], [5.212, 9.008, 5.408], [4.843, 9.597, 2.326], [7.7, 14.42, 10.584], [4.258, 2.721, 5.908], [12.309, 0.399, 10.523], [6.982, 10.318, 12.521], [11.06, 0.681, 0.366], [1.056, 2.33, 8.835], [5.899, 0.144, 12.844], [9.377, 9.845, 7.27], [8.442, 7.787, 11.2], [6.17, 3.399, 9.852], [4.262, 12.289, 10.788], [2.729, 6.605, 5.183], [14.397, 1.215, 2.676], [6.909, 6.688, 5.048], [12.651, 4.433, 14.544], [4.076, 10.656, 13.12], [8.544, 3.739, 5.594], [14.496, 11.927, 4.348], [6.986, 14.41, 5.434], [1.169, 1.789, 0.175], [5.533, 5.706, 1.931], [8.306, 1.339, 1.757], [13.32, 14.111, 6.254], [1.625, 4.162, 11.432]], "Te": [[10.793, 13.283, 8.576], [0.822, 10.013, 2.192], [14.292, 10.647, 8.503], [12.356, 12.391, 12.147], [13.031, 7.953, 14.355], [3.364, 10.033, 9.203], [1.239, 13.371, 13.998], [0.899, 5.497, 7.093], [2.96, 13.009, 7.097], [13.824, 7.358, 10.208], [13.916, 6.892, 3.664], [8.257, 2.512, 8.205], [3.243, 7.45, 1.571], [0.918, 4.667, 1.256], [3.841, 1.172, 2.01], [9.927, 5.309, 10.982], [12.768, 3.106, 8.855], [1.088, 10.199, 12.407], [9.808, 7.659, 2.782], [11.994, 10.55, 4.874], [7.214, 13.019, 1.145], [10.485, 6.082, 7.457], [3.586, 1.526, 11.962], [10.664, 1.757, 5.64], [4.65, 4.06, 14.321], [7.513, 10.764, 4.407], [4.291, 1.7, 8.586], [9.354, 3.968, 2.432], [9.513, 1.551, 11.942], [12.738, 13.605, 2.066], [4.228, 7.421, 11.972], [7.282, 11.4, 8.388]]}}, "structure_relaxed_by_dft": {"cubic_cell_side_angstrom": 14.558, "positions_angstrom": {"Ge": [[10.299, 11.632, 10.551], [8.334, 7.377, 7.081], [6.803, 7.403, 8.999], [2.431, 5.95, 13.494], [7.04, 6.953, 0.061], [2.181, 13.891, 11.52], [10.629, 9.048, 13.42], [4.821, 5.431, 6.264], [2.582, 0.543, 5.459], [0.52, 13.064, 8.085], [11.962, 3.218, 2.087], [8.572, 9.987, 2.108], [0.248, 3.654, 5.173], [14.073, 10.627, 0.037], [6.351, 5.715, 12.475], [8.483, 12.414, 12.1], [6.803, 9.337, 0.482], [2.114, 14.318, 3.171], [10.135, 13.077, 13.87], [5.82, 12.83, 3.755], [0.465, 1.457, 6.269], [9.506, 7.159, 0.154], [0.333, 0.022, 9.989], [0.509, 7.651, 12.602], [12.272, 9.066, 2.583], [5.194, 5.555, 8.712], [5.676, 9.41, 8.093], [3.172, 11.828, 3.105]], "Sb": [[9.462, 14.203, 4.311], [12.437, 4.563, 4.385], [10.681, 9.095, 9.761], [2.818, 6.334, 9.683], [13.378, 4.738, 11.111], [6.528, 2.269, 4.324], [10.746, 10.984, 0.873], [7.275, 2.361, 13.872], [13.172, 1.798, 13.269], [2.479, 4.014, 3.67], [9.888, 4.692, 13.671], [1.141, 9.956, 6.049], [13.312, 8.247, 6.087], [3.982, 12.855, 0.596], [5.257, 9.102, 5.318], [4.79, 9.687, 2.156], [7.53, 14.454, 10.645], [4.256, 2.704, 6.014], [12.193, 0.443, 10.578], [6.965, 10.268, 12.544], [11.02, 0.793, 0.574], [1.026, 2.317, 8.754], [5.845, 0.016, 12.982], [9.482, 9.811, 7.253], [8.462, 7.742, 11.109], [6.294, 3.43, 9.875], [4.306, 12.273, 10.892], [2.633, 6.56, 5.164], [14.44, 1.307, 2.577], [6.833, 6.698, 4.901], [12.696, 4.45, 14.307], [4.02, 10.541, 13.173], [8.669, 3.854, 5.683], [14.386, 11.984, 4.38], [6.98, 14.395, 5.717], [1.217, 1.81, 0.045], [5.754, 5.433, 1.883], [8.318, 1.209, 1.937], [13.316, 13.966, 6.316], [1.736, 4.236, 11.397]], "Te": [[10.6, 13.386, 8.603], [1.091, 9.931, 2.185], [14.393, 10.589, 8.497], [12.24, 12.495, 12.255], [13.029, 8.019, 14.359], [3.402, 10.16, 9.18], [1.263, 13.426, 13.969], [0.714, 5.573, 7.072], [2.999, 13.029, 7.041], [13.868, 7.368, 10.254], [13.872, 6.968, 3.563], [8.414, 2.569, 8.259], [3.49, 7.266, 1.756], [1.016, 4.679, 1.272], [3.928, 1.096, 1.772], [10.13, 5.415, 10.904], [12.785, 3.104, 8.779], [1.013, 10.235, 12.333], [9.857, 7.659, 2.824], [11.893, 10.603, 4.871], [7.016, 12.924, 1.362], [10.58, 6.162, 7.186], [3.669, 1.511, 11.922], [10.715, 1.826, 5.609], [4.689, 4.093, 14.081], [7.526, 10.81, 4.57], [4.407, 1.66, 8.669], [9.342, 3.899, 2.412], [9.402, 1.6, 11.983], [12.74, 13.661, 2.094], [4.345, 7.473, 11.889], [7.329, 11.447, 8.205]]}}, "run_times": ["melt and quench on a learned NEP in LAMMPS, and an anneal on PET-MAD-S 1.6, 6 runs (100 atoms): 703 to 983 s each on 4 vCPUs (Intel Xeon).", "r²SCAN+rVV10 relaxation in VASP, 6 runs (100 atoms): 588 to 993 s each on 16 vCPUs (AMD EPYC).", "r²SCAN response to a field in VASP, with no result, 3 runs: 98 to 243 s each on 16 vCPUs (AMD EPYC).", "r²SCAN+rVV10 elastic constants in VASP, 6 runs (100 atoms): 798 to 1,974 s each on 16 vCPUs (AMD EPYC, Intel Xeon).", "HSE06 levels in VASP, 4 runs (100 atoms): 177 to 261 s each on 16 vCPUs (AMD EPYC).", "r²SCAN optical spectrum in VASP, 4 runs (100 atoms): 386 to 755 s each on 16 vCPUs (AMD EPYC, Intel Xeon).", "r²SCAN response to a field in VASP (100 atoms): 2,443 s on 16 vCPUs (AMD EPYC).", "r²SCAN+rVV10 force constants in VASP (100 atoms): 470 s on 16 vCPUs (Intel Xeon)."]}